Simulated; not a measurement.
{"formula": "AgTiMoO6", "space_group": "P1", "property": "piezoelectric response", "method": {"name": "r²SCAN, from the Berry phases and stresses of strained cells, the Born charges and the vibrations at Γ, at 0 K, with those charges from Berry phases, and with the electronic permittivity in HSE06, in its magnetic order", "program": "dft", "known_error": "In our tests of r²SCAN on three crystals like wurtzite, d₃₃ was 2 to 20% from the measured one, and a soft crystal's coefficients, or those whose electrons' and atoms' parts largely cancel, can be much further off; none of those tests was on a magnet."}, "notes": ["Perturbation theory here doesn't take r²SCAN with spin, so the electronic permittivity, on which k² and g rest in part, is HSE06's. In our tests HSE06's electronic permittivity was 5% below the measured one in MnO, and 7 to 25% below PBEsol+U's in four oxides.", "The coefficients are the independent ones of one domain, in Voigt's notation, with x along a and y in the plane of a and b. e is for a held strain, and d for a free crystal. Both change sign in the inverted crystal.", "The remaining notes are on the crystal's structure and ground state.", "r²SCAN can choose the wrong magnetic order, or give one to a crystal that really has none."], "caution": "The crystal's structure or ground state is in some doubt; see the notes after the results.", "values": {"largest_longitudinal_e_C_per_m2": 0.77, "largest_longitudinal_d_pC_per_N": 5.6, "largest_shear_d_pC_per_N": 14.8, "size_of_hydrostatic_d_pC_per_N": 3.4, "largest_longitudinal_g_mV_m_per_N": 30.2, "largest_thickness_coupling_k2_percent": 1.6, "largest_shear_thickness_coupling_k2_percent": 1.8, "largest_clamped_film_e31f_C_per_m2": 0.78, "largest_harvesting_figure_GPa": 3.4, "e_C_per_m2": {"e11": -0.23, "e12": -0.33, "e13": -0.28, "e14": 0.05, "e15": -0.19, "e16": -0.14, "e21": -0.08, "e22": 0.33, "e23": -0.32, "e24": 0.09, "e25": -0.18, "e26": -0.14, "e31": -0.21, "e32": 0.06, "e33": -0.4, "e34": -0.2, "e35": -0.29, "e36": 0.45}, "d_pC_per_N": {"d11": 0.4, "d12": -1.1, "d13": -0.3, "d14": 0.1, "d15": -4.7, "d16": -3.0, "d21": 0.8, "d22": 2.8, "d23": -2.4, "d24": 1.3, "d25": -3.6, "d26": -4.9, "d31": -1.7, "d32": 0.1, "d33": -1.3, "d34": -4.0, "d35": -7.7, "d36": 14.4}}, "structure": {"cell": {"a": 4.776, "b": 5.063, "c": 5.097, "alpha": 117.47, "beta": 93.74, "gamma": 93.27}, "sites": [["Ag", "1a", 0, 0, 0], ["Ti", "1a", 0.5609, 0.6694, 0.3376], ["Mo", "1a", 0.4619, 0.331, 0.6593], ["O", "1a", 0.2795, 0.5983, 0.6009], ["O", "1a", 0.283, 0.9848, 0.3486], ["O", "1a", 0.2957, 0.3365, 0.9819], ["O", "1a", 0.7276, 0.6511, 0.0103], ["O", "1a", 0.7292, 0.0171, 0.6588], ["O", "1a", 0.7302, 0.3943, 0.4165]], "relaxed_in": "r²SCAN", "starting_structure": "a calculated one from the Alexandria database"}, "ground_state": {"method": "r²SCAN", "program": "dft", "energy_above_hull_meV_per_atom": 82, "magnetic_order": "antiferromagnetic"}, "notes_on_the_results": {"notes": ["Elastic constants, with the atoms free and no field: C₁₁ = 119, C₁₂ = 63.7, C₁₃ = 64.0, C₂₂ = 242, C₂₃ = 119, C₃₃ = 243, C₄₄ = 60.6, C₅₅ = 37.9 and C₆₆ = 35.4 GPa, among others.", "The longitudinal e is largest in size along (x, y, z) = (0.57, 0.14, 0.81), at −0.77 C/m². Of that, −0.17 comes from the electrons with the atoms held, and −0.60 from the atoms' shifts.", "A plate's most nearly longitudinal thickness vibration has a coupling k² of up to 1.6%, with the plate's normal along (x, y, z) = (0.77, 0.13, 0.63). Along it, the static permittivity with the cell held is 18.4, and the stiffness against stretching is 196 GPa. A shear thickness vibration's k² is up to 1.8%, with the normal along (x, y, z) = (−0.66, 0.00, 0.75). Its motion is along (x, y, z) = (0.22, 0.95, 0.20), with an e of 0.42 C/m² in size and a stiffness at zero field of 50.4 GPa. The static permittivity along that normal is 21.1.", "In a film that its substrate holds in the plane, the transverse coefficient e₃₁,f, which is the charge on its faces for a stretch in the plane, is up to 0.78 C/m² in size, with the film's normal along (x, y, z) = (0.00, 0.31, 0.95). With that normal, e₃₁,f is +0.78 C/m² for a stretch along (x, y, z) = (0.54, 0.80, −0.26), against −0.27 for one across that. Of the +0.78, +0.21 comes from the electrons with the atoms held, and +0.57 from the atoms' shifts, to which the vibration at 643 cm⁻¹ (87% O, by kinetic energy) gives +0.41. The harvesting figure e₃₁,f²/ε is up to 3.4 GPa, with the normal along (x, y, z) = (−0.75, 0.39, 0.54), where e₃₁,f is 0.67 C/m² in size and the film's relative permittivity is 14.9.", "In size, the largest longitudinal d is 5.6 pC/N, along (x, y, z) = (0.65, −0.08, 0.76). The largest voltage coefficient g of a plate with electrodes on its faces, which is d over the free crystal's permittivity, both along its normal, is 30.2 mV m/N, along (x, y, z) = (0.78, −0.06, 0.63). The largest shear coefficient of any cut is 14.8 pC/N in size, with the field along (x, y, z) = (0.00, 0.16, 0.99), and the shear in the plane normal to the field. The hydrostatic coefficient, which is the polarisation that an equal pressure on all sides gives, is 3.4 pC/N in size.", "For comparison, the crystal was relaxed again and calculated wholly in PBEsol, with a U of 5 eV on Ag and 4.38 eV on Mo. Its volume there is 0.1% larger. Its gap on the k-mesh is then 0.59 eV. That gives a largest longitudinal e of 0.66 C/m² and d of 6.5 pC/N. That relaxation, and any run in PBEsol with phonons or Berry phases, count in this record's times, but not in its values.", "The remaining notes are on the crystal's structure and ground state.", "Without a U, the gap in r²SCAN of a compound with moments on an open d shell can be several times too narrow."]}, "run_times": {"this_property": ["r²SCAN finite-difference Γ-point phonons with their ground state (18 atoms, 180 k-points, spin-polarised): 43 min on 16 vCPUs (Intel Xeon).", "r²SCAN single point with Berry-phase polarisation, 68 runs (18 atoms, spin-polarised): from 45 s (280 k-points) to 2.3 min (540 k-points) on 16 vCPUs, summing to 93 min.", "HSE06 single point (18 atoms, 40 k-points, spin-polarised): 54 s on 16 vCPUs (Intel Xeon).", "HSE06 DFPT permittivity and Born charges with their ground state (18 atoms, 40 k-points, further k-points of its own for the field's response, spin-polarised): 18 min on 32 vCPUs (Intel Xeon).", "PBEsol+U single point, 4 runs (18 atoms, spin-polarised): from 11 s (24 k-points, light settings) to 28 s (48 k-points) on 4 vCPUs (Intel Xeon), summing to 74 s.", "PBEsol+U single point, 2 runs (18 atoms, spin-polarised): 30 s (180 k-points) and 35 s (192 k-points) on 16 vCPUs (Intel Xeon).", "PBEsol+U search for the lowest filling of the orbitals, 2 runs (18 atoms, 12 k-points, spin-polarised, light settings): 6 to 9 s each on 4 vCPUs (Intel Xeon).", "PBEsol+U relaxation (18 atoms, 90 k-points, spin-polarised, 7 steps): 34 s on 16 vCPUs (Intel Xeon).", "PBEsol+U single point with band energies, 2 runs (18 atoms, 180 k-points, spin-polarised): 59 s (bands at 89 k-points) and 2.1 min (bands at 288 k-points) on 16 vCPUs (Intel Xeon).", "PBEsol+U DFPT Γ-point phonons, permittivity and Born charges with their ground state (18 atoms, 180 k-points, further k-points of its own for the field's response, spin-polarised): 8.1 min on 16 vCPUs (Intel Xeon).", "PBEsol+U single point with Berry-phase polarisation, 13 runs (18 atoms, 540 k-points, spin-polarised): 52 s to 2.3 min each on 16 vCPUs, summing to 19 min.", "Together these used 55 vCPU-hours."]}}